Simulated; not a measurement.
{"formula": "KLuCoO3", "space_group": "Cmcm", "property": "Bader charges", "method": {"name": "r²SCAN+U (U = 2.3 eV on Co), with Bader's analysis of the density", "program": "our DFT code", "known_error": "In our tests on over 100 crystals, our DFT code's and VASP's mean charges of an element differed by 0.01 e in the median, and by about 0.3 e at most, in perchlorates, where our DFT code's match a calculation with all the electrons."}, "notes": ["A Bader charge is not an oxidation state: in a salt it's usually smaller, and in an alloy it also counts how the atoms share the space.", "Our own script averages the atoms' charges, and gives any maximum of the density on a bond between two like atoms of a non-metal or metalloid to those atoms.", "The remaining notes are on the crystal's structure and ground state.", "In our tests on oxides, the gap in r²SCAN with a U missed measured ones by 0.5 eV on average, and was about as often too wide as too narrow.", "r²SCAN+U can choose the wrong magnetic order, or give one to a crystal that really has none."], "values": {"mean_charges_e": {"K": 0.86, "Lu": 2.14, "Co": 1.16, "O": -1.39}, "mean_basin_volumes_Å3": {"K": 20.5, "Lu": 12.1, "Co": 11.1, "O": 16.9}}, "structure": {"cell": {"a": 3.453, "b": 12.22, "c": 8.942}, "sites": [["K", "4c", 0, 0.2825, 0.25], ["Lu", "4a", 0, 0, 0], ["Co", "4c", 0, 0.5548, 0.25], ["O", "4c", 0, 0.9657, 0.25], ["O", "8f", 0, 0.3892, 0.5507]], "relaxed_in": "r²SCAN+U (U = 2.3 eV on Co)", "starting_structure": "a calculated one from the Open Quantum Materials Database"}, "ground_state": {"method": "r²SCAN+U", "program": "our DFT code", "energy_above_hull_meV_per_atom": 120, "magnetic_order": "antiferromagnetic"}, "run_times": {"this_property": ["Our DFT code, r²SCAN+U single point with Bader charges (24 atoms, 120 k-points, spin-polarised): 49 s on 16 vCPUs (AMD EPYC)."]}}